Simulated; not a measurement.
{"formula": "AcGaAlH", "space_group": "P3m1", "property": "electric field gradients and quadrupole couplings", "method": {"name": "r²SCAN", "program": "dft", "known_error": "In our tests on 74 crystals, 83 quadrupole couplings of various elements lay typically 10% from the measured ones, and within 25% four times in five, though small ones can be far off."}, "notes": ["The gradients are for atoms at rest. Vzz is the tensor's principal value of largest size. A coupling is the size of eQVzz/h, for the isotope's tabulated quadrupole moment Q (Stone, IAEA, INDC(NDS)-0833, 2021).", "We haven't compared a gradient at Ac with measurement, so the known error doesn't cover it.", "Our tests had no ²H.", "The values leave out spin–orbit coupling."], "caution": "The crystal's structure or ground state is in some doubt; see the notes after the results.", "structure": {"cell": {"a": 4.402, "c": 4.746}, "sites": [["Ac", "1a", 0, 0, 0], ["Ga", "1b", "1/3", "2/3", 0.4674], ["Al", "1c", "2/3", "1/3", 0.5178], ["H", "1c", "2/3", "1/3", 0.8989]], "relaxed_in": "r²SCAN", "starting_structure": "a calculated one from the Alexandria database"}, "values": {"sites": {"Ac": {"Vzz_1e21_V_per_m2": 8.6, "asymmetry": 0.0}, "Ga": {"Vzz_1e21_V_per_m2": 0.11, "asymmetry": 0.0, "isotope": "69Ga", "quadrupole_coupling_size_MHz": 0.454, "highest_NQR_line_MHz": 0.227}, "Al": {"Vzz_1e21_V_per_m2": 2.08, "asymmetry": 0.0, "Vzz_axis": "along c (towards a neighbouring H)", "isotope": "27Al", "quadrupole_coupling_size_MHz": 7.37, "highest_NQR_line_MHz": 2.21}, "H": {"Vzz_1e21_V_per_m2": 0.177, "asymmetry": 0.0, "isotope": "2H", "quadrupole_coupling_size_MHz": 0.012, "highest_NQR_line_MHz": 0.009}}}, "ground_state": {"method": "r²SCAN", "program": "dft", "energy_above_hull_meV_per_atom": 0, "magnetic_order": "none"}, "notes_on_the_results": {"notes": ["By Löwdin's projections, Al's p orbital along the axis of Vzz holds 0.58 electrons, and the two across it 0.71 each on average. These counts move charge from anions to cations, so they compare only between sites with like neighbours, and to about 0.03 electron. In our tests an imbalance of under 0.2 electron followed the gradient poorly.", "The remaining notes are on the crystal's structure and ground state.", "In r²SCAN, a gap as narrow as this crystal's is often half the real one, or less."]}, "run_times": {"this_property": ["r²SCAN single point with electric field gradients (4 atoms, 486 k-points): 5 s on 4 vCPUs (AMD EPYC).", "r²SCAN single point (4 atoms, 486 k-points): 6 s on 4 vCPUs (AMD EPYC).", "Together these used 44 vCPU-seconds."]}}